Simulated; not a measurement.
{"formula": "MgCd2Se2S", "space_group": "Cmc2_1", "property": "self-trapping of a carrier as a small polaron", "of": {"carrier": "electron"}, "method": {"name": "r²SCAN+rVV10 supercell at one k-point, searched from several distortions in PBEsol, with the carrier's self-interaction avoided by taking its energy from an orbital of the distorted, neutral cell and its forces from a run with a twentieth of it", "program": "VASP 6.6.1, with our DFT code for the permittivities", "known_error": "In 34 cases in oxides and halides, of which only three were free holes, it agreed with measurement on whether a carrier traps itself."}, "notes": ["A starting distortion around a single atom was calculated for Cd, and for no other element.", "The remaining notes are on the crystal's structure and ground state.", "The gap in r²SCAN+rVV10 is typically 20 to 30% too narrow, by our tests."], "values": {"trapping_energy_eV": 0.0}, "structure": {"cell": {"a": 12.679, "b": 7.286, "c": 6.844}, "sites": [["Mg", "4a", 0, 0.153, 0], ["Cd", "8b", 0.1608, 0.3266, 0.4818], ["Se", "8b", 0.1607, 0.327, 0.869], ["S", "4a", 0, 0.1538, 0.3571]], "relaxed_in": "r²SCAN+rVV10", "starting_structure": "a calculated one from the Alexandria database"}, "ground_state": {"method": "r²SCAN+rVV10", "program": "our DFT code", "energy_above_hull_meV_per_atom": 42, "magnetic_order": "none"}, "notes_on_the_results": {"notes": ["The supercell has 48 atoms, and its images lie 10.0 Å apart. In that cell, at one mean-value k-point, away from Γ, VASP relaxed two starting distortions with PBEsol, in which none bound the electron, and then the likeliest of them with r²SCAN+rVV10. In r²SCAN+rVV10, at that k-point, the undistorted cell's lowest empty orbital is 43% on Se, 36% on Cd and 18% on S, counting only what lies within spheres about the atoms, which would miss much of it if it is s-like.", "No self-trapped electron was found. From the likeliest starting structure it spread too far to count as localised in both functionals, even when the forces that it exerts on the atoms were artificially increased. So the trapping energy is given as 0. A large polaron, wider than the cell, isn't ruled out."]}, "run_times": {"this_property": ["Our DFT code, r²SCAN single point, 2 runs (12 atoms): 14 s (36 k-points) and 30 s (120 k-points) on 4 vCPUs (AMD EPYC).", "Our DFT code, r²SCAN single point with band energies, 2 runs (12 atoms, 36 k-points): 13 s (bands at 4 k-points) and 38 s (bands at 55 k-points) on 4 vCPUs (AMD EPYC).", "Our DFT code, r²SCAN DFPT Γ-point phonons, permittivity and Born charges with their ground state (12 atoms, 60 k-points, 5×5×5 k-mesh for the density and further k-points of its own for the field's response): 7.2 min on 4 vCPUs (Intel Xeon 6975P-C).", "pydefect, finite-size charge corrections: 3 s on 4 vCPUs (AMD EPYC)."]}}